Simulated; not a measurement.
{"formula": "V4O9", "space_group": "C2/m", "property": "dielectric response", "method": {"name": "r²SCAN+U (U = 1 eV on V) finite displacements for the vibrations and the Born charges, by forces and Berry phases, and PBEsol+U (U = 2.4 eV on V) perturbation theory for the electronic permittivity, at 0 K, in its magnetic order and averaged over that order's domains", "program": "dft", "known_error": "In our tests on magnetic insulators, nearly all with a U, PBEsol's electronic permittivity on its own structures was typically 17% above the measured one (17 crystals, whose mean errors ran from 5 to 40%), and in CrN, where it stood in as it does here, both permittivities were about 35% above those of one measured film."}, "notes": ["The indices and the reflectance, at normal incidence, hold well below the gap and above the vibrations, and the polarisability is by Clausius and Mossotti's relation. A single permittivity is a mean over directions, and the single index and the reflectance follow from the mean electronic permittivity. The principal indices are listed lowest first, and the birefringence is their spread.", "Tensors have x along a and y in the plane of a and b, and a Born tensor is that of the atom at its site's listed position, with a row for each direction of the field. An element's sites are numbered in the structure's order.", "The listed frequencies are harmonic, at Γ and transverse, with each degenerate set given once. Stability away from Γ wasn't calculated.", "The remaining notes are on the crystal's structure and ground state.", "r²SCAN+U can choose the wrong magnetic order, or give one to a crystal that really has none.", "A U can give moments to a compound with one d electron that really has none, as it does the metal SrVO₃, and VO₂, whose ions really pair.", "With a U, an order of the d orbitals can distort a crystal far more than it really does."], "caution": "Some of these results are doubtful; see the notes after them.", "structure": {"cell": {"a": 8.198, "b": 10.354, "c": 16.524, "beta": 90.28}, "sites": [["V", "4i", 0.1406, 0, 0.3479], ["V", "4i", 0.1555, 0, 0.1069], ["V", "4i", 0.2105, 0, 0.578], ["V", "4i", 0.2222, 0, 0.8767], ["V", "8j", 0.0175, 0.2874, 0.6488], ["V", "8j", 0.0195, 0.2855, 0.8535], ["O", "4i", 0.1207, 0, 0.2512], ["O", "4i", 0.1837, 0, 0.4821], ["O", "4i", 0.1894, 0, 0.0118], ["O", "4i", 0.2419, 0, 0.7809], ["O", "8j", 0.0332, 0.1236, 0.8859], ["O", "8j", 0.0394, 0.1224, 0.6191], ["O", "8j", 0.0402, 0.2859, 0.25], ["O", "8j", 0.1188, 0.3655, 0.094], ["O", "8j", 0.1259, 0.3688, 0.4031], ["O", "8j", 0.1961, 0.3618, 0.6426], ["O", "8j", 0.1996, 0.36, 0.8592]], "relaxed_in": "r²SCAN+U (U = 1 eV on V)", "starting_structure": "a calculated one from the Materials Project"}, "values": {"static_permittivity": 9.38, "electronic_permittivity": 5.02, "ionic_permittivity": 4.37, "refractive_index": 2.24, "principal_refractive_indices": [2.093, 2.287, 2.332], "birefringence": 0.24, "reflectance_below_the_gap": 0.146, "electronic_polarisability_Å3_per_formula_unit": 24.0, "static_permittivity_tensor": [[10.0, 0, 0.16], [0, 10.5, 0], [0.16, 0, 7.63]], "electronic_permittivity_tensor": [[5.22, 0, 0.11], [0, 5.44, 0], [0.11, 0, 4.39]], "born_charges_e": [{"site": "V1", "mean": 4.29, "tensor": [[4.55, 0, -0.25], [0, 3.87, 0], [0.27, 0, 4.46]]}, {"site": "V2", "mean": 4.43, "tensor": [[4.47, 0, 0.46], [0, 4.25, 0], [-0.43, 0, 4.59]]}, {"site": "V3", "mean": 4.3, "tensor": [[4.65, 0, -0.37], [0, 4.18, 0], [0.44, 0, 4.07]]}, {"site": "V4", "mean": 4.14, "tensor": [[4.4, 0, 0.47], [0, 3.95, 0], [-0.29, 0, 4.07]]}, {"site": "V5", "mean": 4.41, "tensor": [[4.22, 0.18, 0.41], [-0.19, 4.77, -0.12], [-0.3, -0.05, 4.22]]}, {"site": "V6", "mean": 4.31, "tensor": [[4.12, 0.23, -0.44], [-0.12, 4.76, -0.12], [0.35, -0.04, 4.05]]}, {"site": "O1", "mean": -1.54, "tensor": [[-1.02, 0, -0.22], [0, -0.97, 0], [-0.07, 0, -2.63]]}, {"site": "O2", "mean": -1.99, "tensor": [[-0.95, 0, -0.17], [0, -0.82, 0], [-0.59, 0, -4.2]]}, {"site": "O3", "mean": -2.0, "tensor": [[-0.94, 0, -0.16], [0, -0.9, 0], [0.5, 0, -4.15]]}, {"site": "O4", "mean": -1.22, "tensor": [[-0.96, 0, -0.19], [0, -0.93, 0], [0.11, 0, -1.76]]}, {"site": "O5", "mean": -2.49, "tensor": [[-2.15, -0.11, 0.01], [0.07, -4.37, 0.81], [0.12, 0.7, -0.94]]}, {"site": "O6", "mean": -2.47, "tensor": [[-2.15, 0.11, 0.71], [0.22, -4.32, -0.75], [0.29, -0.76, -0.95]]}, {"site": "O7", "mean": -2.01, "tensor": [[-0.63, 0.13, 0.07], [0.09, -0.54, -0.03], [0.09, 0.06, -4.87]]}, {"site": "O8", "mean": -1.66, "tensor": [[-2.22, -1.3, 0.64], [-1.46, -1.66, 0.44], [0.57, 0.49, -1.11]]}, {"site": "O9", "mean": -1.86, "tensor": [[-2.5, -1.35, -0.97], [-1.57, -1.85, -0.78], [-0.97, -0.84, -1.21]]}, {"site": "O10", "mean": -1.72, "tensor": [[-2.93, -1.39, 0.08], [-1.43, -1.51, 0.02], [0.32, 0.25, -0.7]]}, {"site": "O11", "mean": -1.72, "tensor": [[-2.86, -1.34, -0.3], [-1.41, -1.6, -0.24], [-0.44, -0.35, -0.7]]}], "infrared_active_frequencies_cm-1": [60, 62, 98, 98, 102, 126, 133, 145, 150, 159, 163, 164, 176, 182, 188, 194, 198, 207, 210, 222, 239, 240, 241, 252, 256, 266, 269, 278, 284, 294, 304, 311, 315, 318, 326, 339, 340, 344, 348, 357, 360, 364, 381, 383, 391, 402, 406, 408, 411, 412, 419, 461, 481, 504, 524, 537, 543, 660, 707, 728, 763, 780, 825, 865, 888, 895, 912, 924, 930, 940, 941, 945, 1011, 1053, 1062], "permittivity_that_each_adds": [0.0, 0.02, 0.01, 0.02, 0.0, 0.0, 0.14, 0.02, 0.0, 0.01, 0.0, 0.03, 0.0, 0.0, 0.01, 0.06, 0.01, 0.03, 0.06, 0.01, 0.02, 0.0, 0.05, 0.01, 0.03, 0.07, 0.17, 0.05, 0.03, 0.03, 0.2, 0.01, 0.03, 0.0, 0.0, 0.04, 0.0, 0.0, 0.06, 0.09, 0.07, 0.05, 0.01, 0.05, 0.05, 0.52, 0.07, 0.01, 0.12, 0.05, 0.08, 0.02, 0.0, 0.11, 0.25, 0.0, 0.02, 0.11, 0.49, 0.11, 0.05, 0.0, 0.25, 0.01, 0.0, 0.08, 0.2, 0.03, 0.08, 0.05, 0.0, 0.08, 0.01, 0.0, 0.0], "other_optical_frequencies_cm-1": [34, 49, 64, 64, 94, 96, 107, 115, 129, 134, 141, 146, 152, 152, 155, 175, 176, 180, 195, 197, 208, 219, 227, 231, 241, 242, 256, 260, 262, 266, 272, 282, 292, 294, 306, 311, 329, 330, 337, 337, 342, 351, 355, 360, 371, 382, 382, 393, 400, 403, 410, 411, 414, 422, 463, 483, 504, 526, 532, 548, 657, 703, 744, 774, 776, 862, 870, 888, 891, 892, 923, 929, 939, 939, 965, 1014, 1043, 1051], "highest_polar_longitudinal_frequency_cm-1": 1064}, "ground_state": {"method": "r²SCAN+U", "program": "dft", "energy_above_hull_meV_per_atom": 1, "magnetic_order": "ferromagnetic", "kind_of_order_is_decided_in_this_method": false}, "notes_on_the_results": {"notes": ["Perturbation theory here doesn't take r²SCAN with spin, so the electronic permittivity is PBEsol+U's, on the same structure. HSE06 gave no electronic permittivity. One of its runs stopped before its end. So PBEsol stood in for HSE06, with a U of 2.4 eV on V. In our tests PBEsol+U's value was 8 to 34% above HSE06's in seven magnets, and 81% in one with a narrow gap, so it doesn't compare well with another crystal's in HSE06.", "Of the 4.37 that the ions add to the mean permittivity, 0.52 comes from the vibration at 402 cm⁻¹ (kinetic energy 65% V and 35% O) and 0.49 from that at 707 cm⁻¹ (70% O and 30% V). The lowest vibration that adds 0.1 or more is at 133 cm⁻¹ (59% O and 41% V), and adds 0.14. The polar vibrations' mean frequency, weighted by what each adds and taken over inverse squares, is 343 cm⁻¹. That leaves out those under 133 cm⁻¹, which together add only 0.05.", "The lowest optical vibration's kinetic energy is 55% V and 45% O, and the highest one's 77% O and 23% V.", "With so narrow a gap the electronic permittivity can be far off.", "The structure's symmetry forbids piezoelectricity.", "For comparison, the crystal was relaxed again and calculated wholly in PBEsol, with a U of 2.4 eV on V. Its volume there is the same. Its gap on the k-mesh is then 1.11 eV. That gives a mean electronic permittivity of 5.11 and a static one of 9.51, with the lowest vibration at 34 cm⁻¹. That relaxation, and any run in PBEsol with phonons or Berry phases, count in this record's times, but not in its values.", "The remaining notes are on the crystal's structure and ground state.", "The crystal's relaxation began in space group Cmcm with 52 atoms in the primitive cell, and didn't keep that symmetry.", "The magnetic order is undecided, since the lowest states are too close to rank with confidence.", "The gap depends on the order: in r²SCAN+U and on the same k-points, another state, with opposed spins and no net moment, has a gap that is 0.08 eV wider."]}, "run_times": {"this_property": ["r²SCAN+U finite-difference Γ-point phonons with their ground state (52 atoms, 30 k-points, spin-polarised): 3.3 h on 16 vCPUs (Intel Xeon).", "r²SCAN+U single point with Berry-phase polarisation, 173 runs (52 atoms, 108 k-points, spin-polarised): 79 s to 9.9 min each on 16 vCPUs, summing to 13 h.", "HSE06 single point, unfinished (52 atoms, 16 k-points, spin-polarised): 5.0 h on 16 vCPUs (AMD EPYC).", "PBEsol+U single point, 4 runs (52 atoms, spin-polarised): from 10 s (16 k-points) to 55 s (60 k-points) on 16 vCPUs, summing to 2.2 min.", "PBEsol+U search for the lowest filling of the orbitals (52 atoms, 9 k-points, spin-polarised, light settings): 4.8 min on 4 vCPUs (Intel Xeon).", "PBEsol+U single point with band energies, 4 runs (52 atoms, 60 k-points, spin-polarised): from 45 s to 2.9 min (both of those: bands at 50 k-points) on 16 vCPUs, summing to 6.9 min.", "PBEsol+U DFPT permittivity and Born charges with their ground state (52 atoms, 30 k-points, further k-points of its own for the field's response, spin-polarised): 5.7 min on 16 vCPUs (Intel Xeon).", "PBEsol+U relaxation (52 atoms, 16 k-points, spin-polarised, 9 steps): 1.8 min on 16 vCPUs (Intel Xeon).", "PBEsol+U DFPT Γ-point phonons, permittivity and Born charges with their ground state (52 atoms, 30 k-points, further k-points of its own for the field's response, spin-polarised): 14 min on 16 vCPUs (AMD EPYC).", "Together these used 356 vCPU-hours."]}}